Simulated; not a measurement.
{"formula": "Cu2HgSiTeS3", "space_group": "Cm", "property": "surface energy and band edges", "of": {"face": "(0 1 0)", "termination": "CuS, with HgSiTeS at 1.76 Å beneath it as cut"}, "method": {"name": "r²SCAN on a slab, with HSE06 for the band edges that are marked so", "program": "dft", "known_error": "In our tests on ten faces, ionisation energies were on average 0.4 eV off in HSE06 and 0.8 in r²SCAN, and up to 1.1 and 1.7 too low (MgO), and seven faces' affinities 0.3 and 0.4 eV off on average, and up to 0.9 and 1.2; the surface energy is untested."}, "notes": ["The cut breaks 4.7 Cu–S (2.33 Å), 4.7 Cu–Te (2.58 Å) and 4.7 Hg–S (2.68 Å) bonds per nm², for the two new faces together.", "The slab is bare and stoichiometric. A learned potential (PET-OMat) chose its cut and starting positions, from which r²SCAN relaxed it, with its middle held. A reconstruction may have been missed.", "The values leave out spin–orbit coupling.", "The remaining notes are on the crystal's structure and ground state.", "r²SCAN puts Cu's and Ag's filled d levels too high, so such a compound's gap is typically 0.6 to 1.1 eV too narrow, and can close."], "caution": "Some of these results are doubtful; see the notes after them.", "structure": {"cell": {"a": 8.026, "b": 7.975, "c": 6.559, "beta": 125.86}, "sites": [["Cu", "4b", 0, 0.2242, 0], ["Hg", "2a", 0.4974, 0, 0.4831], ["Si", "2a", 0.9566, 0, 0.454], ["Te", "2a", 0.341, 0, 0.7563], ["S", "2a", 0.8876, 0, 0.7272], ["S", "4b", 0.348, 0.2834, 0.2122]], "relaxed_in": "r²SCAN", "starting_structure": "a calculated one from the Open Quantum Materials Database", "slab": {"atoms": 40, "thickness_A": 19.9, "surface_cell": {"a": 6.56, "b": 6.77, "gamma": 105.9}}}, "values": {"surface_energy_J_per_m2": 0.38, "ionisation_energy_eV": 5.42, "electron_affinity_eV": 4.89, "ionisation_energy_hse06_eV": 5.97, "electron_affinity_hse06_eV": 4.76, "gap_at_face_eV": 0.52, "tensile_surface_stress_averaged_over_directions_N_per_m": 0.0, "outer_atoms_move_out_from_slab_middle_A": {"S": 0.11, "Cu": -0.72}}, "ground_state": {"method": "r²SCAN", "program": "dft", "energy_above_hull_meV_per_atom": 91, "magnetic_order": "none"}, "notes_on_the_results": {"notes": ["Relaxing moves Cu atoms by up to 1.0 Å, so the values are of a face that has rearranged, and may no longer end as it was cut."]}, "run_times": {"this_property": ["The learned potential PET-OMat, first guess at the structure, which DFT may not use (8 atoms): 11 s on 4 vCPUs (AMD EPYC).", "The learned potential PET-OMat, screening and relaxations of candidate slabs, 4 runs (at most 128 atoms): from 65 s (1 face) to 7.2 min (13 faces) on 16 vCPUs (AMD EPYC), summing to 12 min.", "r²SCAN single point, 25 runs: from 20 s (16 atoms, 105 k-points) to 5.9 min (80 atoms, 54 k-points, cell with vacuum) on 16 vCPUs (AMD EPYC), summing to 39 min.", "r²SCAN single point, 5 runs: from 18 s to 32 s (both of those: 8 atoms, 175 k-points) on 4 vCPUs (AMD EPYC), summing to 2.2 min.", "r²SCAN relaxation in a fixed cell, 7 runs (cell with vacuum): from 36 s (24 atoms, 16 k-points, 7 steps) to 6.7 min (80 atoms, 24 k-points, 7 steps) on 16 vCPUs (AMD EPYC), summing to 14 min.", "r²SCAN single point with band energies, 2 runs (cell with vacuum): 71 s (40 atoms, 25 k-points, bands at 20 k-points) and 1.7 min (64 atoms, 15 k-points, bands at 17 k-points) on 16 vCPUs (AMD EPYC).", "r²SCAN single point with band energies, 2 runs (8 atoms, bands at 1 k-point): 12 s (80 k-points) and 15 s (5×5×5 k-mesh) on 4 vCPUs (AMD EPYC).", "HSE06 single point with band energies (8 atoms, 80 k-points, bands at 2 k-points): 18 s on 16 vCPUs (AMD EPYC).", "HSE06 single point, 3 runs (cell with vacuum): from 69 s (24 atoms, 9 k-points) to 5.1 min (48 atoms, 8 k-points) on 16 vCPUs (AMD EPYC), summing to 8.9 min.", "Together these used 21 vCPU-hours.", "These runs were for 6 cuts of its faces together."]}}